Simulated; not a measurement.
{"formula": "Cs4K3NaCl8", "space_group": "R-3m", "property": "band gap", "method": {"name": "HSE06, without phonons or spin–orbit coupling, but for the values that name the coupling", "program": "dft"}, "notes": ["Whether the gap is direct is left open, since the calculated cell is nearly 4 copies of a smaller one, whose bands it folds together."], "structure": {"cell": {"a": 9.07, "c": 23.054}, "sites": [["Cs", "3a", 0, 0, 0], ["Cs", "9e", 0.5, 0, 0], ["K", "9d", 0.5, 0, 0.5], ["Na", "3b", 0, 0, 0.5], ["Cl", "6c", 0, 0, 0.2398], ["Cl", "18h", 0.1604, 0.8396, 0.5708]], "relaxed_in": "r²SCAN+rVV10", "starting_structure": "a calculated one from the Alexandria database"}, "values": {"band_gap_eV": 6.19, "gap_type": null, "least_direct_gap_eV": null, "band_gap_with_spin_orbit_eV": 6.16}, "ground_state": {"method": "r²SCAN+rVV10", "program": "dft", "energy_above_hull_meV_per_atom": 49, "band_gap_eV": 5.39, "magnetic_order": "none"}, "notes_on_the_results": {"notes": ["The gap with spin–orbit coupling is HSE06's, less the 0.03 eV that the coupling takes from the gap in r²SCAN on this structure."], "on_the_method": {"known_error": "In our tests on 19 halides to which it gave over 6 eV, HSE06 was 2 eV narrower than the measured gap on average."}}, "run_times": {"this_property": ["HSE06 single point (16 atoms, 2×2×2 k-mesh): 10 s on 16 vCPUs (Intel Xeon).", "r²SCAN single point, 2 runs (16 atoms): 10 s (16 k-points) and 17 s (4×4×4 k-mesh) on 4 vCPUs (Intel Xeon).", "r²SCAN single point with band energies (16 atoms, 16 k-points, bands at 28 k-points): 6 s on 16 vCPUs (Intel Xeon).", "r²SCAN single point with band energies (16 atoms, 16 k-points, bands at 3 k-points): 9 s on 4 vCPUs (Intel Xeon).", "r²SCAN+SOC single point with band energies (16 atoms, 16 k-points, with a search for the band edges over many further k-points): 32 s on 16 vCPUs (Intel Xeon).", "Together these used 15 vCPU-minutes.", "Of these, the runs added for a study of the band edges with spin–orbit coupling (methods run: r²SCAN, r²SCAN+SOC) used 13 vCPU-minutes.", "A calculation may also rest on runs that weren't added for it."]}}